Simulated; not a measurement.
{"formula": "SnS", "space_group": "Cmcm", "property": "Raman spectrum", "method": {"name": "harmonic modes at Γ, from force constants by displacements in r²SCAN+rVV10, and Born charges and Raman tensors by perturbation theory in r²SCAN, with Placzek's formula for a powder's areas at 532 nm and 300 K, off resonance", "program": "The DFT code, with our own scripts for the modes, their symmetries and their areas", "known_error": "In our tests on 40 insulators, half of 110 measured Raman lines were met within 1.4%, and nine in ten within 7%; none of those crystals had an imaginary mode at Γ."}, "notes": ["Strongest means of largest area. Widths aren't calculated, and a narrow line may stand taller.", "A mode whose frequency is imaginary or zero has no Raman strength.", "Only a few kinds of bond are examined in naming a mode's motion, so it may also stretch others.", "A negative frequency is an imaginary one.", "The values leave out spin–orbit coupling.", "The remaining notes are on the crystal's structure and ground state.", "A real form can lie above another if it is made at high pressure or temperature. DFT can also misrank two forms, as r²SCAN puts rutile above anatase, and hcp Co above bcc."], "caution": "Some of these results are doubtful; see the notes after them.", "values": {"lines_allowed_by_symmetry": 6, "strongest_line_cm-1": null, "strongest_line_percent_of_area": null, "strongest_line_efficiency_1e-9_per_cm_per_sr": null, "total_efficiency_1e-9_per_cm_per_sr": null, "lines": [{"frequency_cm-1": -26, "symmetry": "B1g", "area_percent_of_strongest": null, "kinetic_energy_and_motion": "Sn 100%"}, {"frequency_cm-1": 26, "symmetry": "B3g", "area_percent_of_strongest": null, "kinetic_energy_and_motion": "Sn 100%"}, {"frequency_cm-1": 104, "symmetry": "Ag", "area_percent_of_strongest": null, "kinetic_energy_and_motion": "Sn 87%"}, {"frequency_cm-1": 171, "symmetry": "B1g", "area_percent_of_strongest": null, "kinetic_energy_and_motion": "S 100%; stretches Sn–S"}, {"frequency_cm-1": 174, "symmetry": "B3g", "area_percent_of_strongest": null, "kinetic_energy_and_motion": "S 100%; stretches Sn–S"}, {"frequency_cm-1": 252, "symmetry": "Ag", "area_percent_of_strongest": null, "kinetic_energy_and_motion": "S 87%"}], "optical_modes_by_where_symmetry_allows_them": {"Raman": "2Ag + 2B1g + 2B3g", "infrared": "B1u + B2u + B3u"}, "mean_electronic_permittivity": 16.59}, "measured": ["Measured on SnS (Pnma): electronic permittivity 14 (single crystal, along c, 300 K, oscillator fit to polarised far-infrared reflectivity)."], "structure": {"cell": {"a": 4.062, "b": 11.565, "c": 4.063}, "sites": [["Sn", "4c", 0, 0.1251, 0.25], ["S", "4c", 0, 0.3476, 0.25]], "relaxed_in": "r²SCAN+rVV10", "starting_structure": "a calculated one from the Materials Project"}, "ground_state": {"method": "r²SCAN+rVV10", "program": "dft", "energy_above_hull_meV_per_atom": 23, "magnetic_order": "none"}, "notes_on_the_results": {"notes": ["In r²SCAN+rVV10 the crystal has almost no gap, so any laser would be in resonance. So the lines' areas are unsettled, and nothing that rests on them counts as a value.", "Its lines under 50 cm⁻¹ aren't counted among the strongest, in the shares or in the efficiencies. They lie close to the laser's own line, and their areas go nearly as the inverse square of an unsure frequency. As calculated, and in percent of the strongest line above 50 cm⁻¹, the area is 55 at 26 cm⁻¹.", "By the unsettled areas, the line of largest area above 50 cm⁻¹, at 252 cm⁻¹ and of symmetry Ag, has an efficiency of 84735 × 10⁻⁹ per cm and steradian, and 79% of the area of all the lines above 50 cm⁻¹. Together, they have 106613 × 10⁻⁹ per cm and steradian.", "In the vibration at 252 cm⁻¹, with the largest move of an atom taken as 0.1 Å, the first-order changes of length include −0.01 to +0.12 Å for Sn–S (2.57 to 2.89 Å long, and changing most at 2.57).", "With a least direct gap of only 0.91 eV in r²SCAN+rVV10, the Raman strengths are rough, and in our test a gap of 1.2 eV gave ZnO the wrong strongest line. They grow fast as a gap narrows, so any error in the gap shows in them, and a laser of 2.33 eV that is near the real gap, or above it, gives other strengths, by resonance.", "An imaginary frequency means that in r²SCAN+rVV10 the crystal would distort along that vibration. Moving the atoms along the vibration at 94i cm⁻¹ would lower the space group to Cmc2_1.", "An imaginary mode, B1u at 94i cm⁻¹, isn't Raman-active, and so isn't among the lines.", "Its harmonic spectrum, by frozen waves, has a mode of 94i cm⁻¹ at Γ, so the crystal may distort at 0 K, and all of this is for the undistorted structure.", "The remaining notes are on the crystal's structure and ground state.", "The crystal lies 23 meV per atom above another structure of this formula, a measured one (COD 8104281) in space group Pnma.", "In r²SCAN+rVV10, a gap as narrow as this crystal's is often half the real one, or less."]}, "run_times": {"this_property": ["r²SCAN+rVV10 finite-difference Γ-point phonons with their ground state (4 atoms, 240 k-points): 22 s on 4 vCPUs (Intel Xeon 6975P-C).", "r²SCAN DFPT permittivity and Born charges with their ground state (4 atoms, 240 k-points, 750-point k-mesh for the density and further k-points of its own for the field's response): 65 s on 4 vCPUs (AMD EPYC).", "r²SCAN DFPT Raman tensors and χ⁽²⁾ with their ground state (4 atoms, 6×6×6 k-mesh, 12×12×12 k-mesh for the density and further k-points of its own for the field's response): 5.7 min on 16 vCPUs (AMD EPYC).", "Together these used 97 vCPU-minutes."]}}